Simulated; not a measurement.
{"formula": "Rb2TlCdBr6", "space_group": "P2_1/c", "property": "plasma frequency and Fermi velocity", "method": {"name": "r²SCAN+rVV10", "program": "The DFT code and BoltzTraP2 26.3.1", "known_error": "In our tests on 28 metals, its plasma frequencies missed the measured ones by 13% in the median and were mostly too high, most of all in the magnets Fe and FeSn, at 1.7 and 2.6 times the measured."}, "notes": ["BoltzTraP2 interpolated the bands from 660 irreducible k-points. The sums over the Fermi surface are at 300 K, without spin–orbit coupling. The plasma frequency is Drude's, unscreened. All electrons are taken to have one mean free path λ, which isn't calculated. Correlations that make electrons heavier are left out."], "caution": "The crystal's structure or ground state is in some doubt; see the notes after the results.", "values": {"plasma_frequency_eV": 1.62, "rms_fermi_velocity_1e5_m_per_s": 3.6, "resistivity_times_mean_free_path_1e-16_ohm_m2": 69.2, "lowest_plasma_frequency_eV": 1.47, "highest_plasma_frequency_eV": 1.69, "resistivity_times_mean_free_path_along_best_axis_1e-16_ohm_m2": 61.7, "resistivity_times_mean_free_path_along_worst_axis_1e-16_ohm_m2": 83.0}, "structure": {"cell": {"a": 7.622, "b": 7.979, "c": 13.458, "beta": 124.42}, "sites": [["Rb", "4e", 0.2744, 0.0715, 0.7511], ["Tl", "2a", 0, 0, 0], ["Cd", "2d", 0.5, 0, 0.5], ["Br", "4e", 0.1846, 0.0036, 0.2578], ["Br", "4e", 0.2411, 0.6908, 0.0369], ["Br", "4e", 0.3484, 0.2082, 0.0373]], "relaxed_in": "r²SCAN+rVV10", "starting_structure": "a calculated one from the Alexandria database"}, "ground_state": {"method": "r²SCAN+rVV10", "program": "dft", "energy_above_hull_meV_per_atom": 49, "magnetic_order": "none"}, "notes_on_the_results": {"notes": ["The plasma frequency is 1.47 eV at 6° from a and 1.69 across that direction, with a root mean square of 1.62. On their own k-mesh, these sums have 0.26 states per eV and atom at the Fermi level.", "The resistivity times λ is 61.7 × 10⁻¹⁶ Ω m² along b, 66.2 at 7° from the normal to the ab plane and 83.0 at 7° from a, with a harmonic mean of 69.2.", "The remaining notes are on the crystal's structure and ground state.", "In our runs, under 1% of the halogen-rich crystals that began from a measured structure were metals without moments. So the real crystal may distort, split its valences or take moments, and have a gap, though HSE06 seldom opened one in such a metal's own structure."]}, "run_times": {"this_property": ["r²SCAN+rVV10 single point with band energies, 7 runs (20 atoms, 72 k-points): from 23 s (bands at 39 k-points) to 88 s (bands at 660 k-points) on 16 vCPUs (Intel Xeon), summing to 6.3 min.", "BoltzTraP2, band interpolation and Boltzmann transport, 4 runs (20 atoms, 2 bands): from 2 s (39 irreducible k-points) to 3 s (660 irreducible k-points) on 4 vCPUs (AMD EPYC), summing to 10 s.", "Together these used 1.7 vCPU-hours."]}}